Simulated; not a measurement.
{"formula": "C6H3Cl2OTl", "space_group": "P2_1/c", "property": "band gap under pressure", "method": {"name": "r²SCAN+rVV10, from cells of slightly less and more volume with the shape and atoms relaxed, at 0 K", "program": "dft", "known_error": "In our tests of r²SCAN on nine mostly stiff crystals without moments, the gap's dE/d ln V was on average 1.0 eV from the measured one and its dE/dP 7 meV per GPa, though a soft crystal's error per GPa can be many times that."}, "notes": ["Its molecules, chains or layers are only weakly bound to one another, so the modulus, and any slope per GPa, is rough.", "The slopes leave out spin–orbit coupling, which can change them.", "The remaining notes are on the crystal's structure and ground state.", "The gap in r²SCAN+rVV10 is typically 20 to 30% too narrow, by our tests.", "With spin–orbit coupling a gap in r²SCAN+rVV10 is usually too narrow, so it needn't be nearer the real one than the gap without."], "caution": "Some of these results are doubtful; see the notes after them.", "structure": {"cell": {"a": 3.808, "b": 19.86, "c": 9.657, "beta": 94.3}, "sites": [["Tl", "4e", 0.24, 0.0747, 0.0988], ["H", "4e", 0.1439, 0.6797, 0.5725], ["H", "4e", 0.2098, 0.1124, 0.4858], ["H", "4e", 0.4064, 0.2311, 0.5197], ["C", "4e", 0.2848, 0.6643, 0.6691], ["C", "4e", 0.3582, 0.7107, 0.7741], ["C", "4e", 0.3549, 0.1275, 0.5816], ["C", "4e", 0.3863, 0.5963, 0.6866], ["C", "4e", 0.4293, 0.0803, 0.6851], ["C", "4e", 0.4622, 0.194, 0.6004], ["O", "4e", 0.3197, 0.5519, 0.5871], ["Cl", "4e", 0.2097, 0.7068, 0.2471], ["Cl", "4e", 0.282, 0.5021, 0.1583]], "relaxed_in": "r²SCAN+rVV10", "starting_structure": "a measured one from the Crystallography Open Database"}, "values": {"gap_slope_with_pressure_meV_per_GPa": -77.2, "gap_slope_with_log_volume_eV": 1.03, "least_direct_gap_slope_with_log_volume_eV": 0.73, "hydrostatic_bulk_modulus_GPa": 13.3}, "ground_state": {"method": "r²SCAN+rVV10", "program": "dft", "energy_above_hull_meV_per_atom": 339, "band_gap_eV": 3.15, "band_gap_with_spin_orbit_eV": 2.95, "magnetic_order": "none"}, "notes_on_the_results": {"notes": ["With 2% less and more volume (steps of 0.02 in ln V), and the shape and atoms relaxed, the pressure changes by +0.29 and −0.24 GPa, which is a bulk modulus of 13.3 GPa. Each 1% of volume changes a by 0.44%, b by 0.09% and c by 0.48%, and the angles too.", "The r²SCAN+rVV10 gap changes by −20 meV when squeezed and by +21 meV when stretched, so dE/d ln V is 1.03 eV and dE/dP is −77.2 meV per GPa.", "The least direct gap changes by −14 meV when squeezed and by +15 meV when stretched, so its dE/d ln V is 0.73 eV and its dE/dP is −54.5 meV per GPa.", "A slope of under 1 eV in the volume is within the method's error, so even its sign is unsure."]}, "run_times": {"this_property": ["r²SCAN+rVV10 relaxation in a fixed cell, 9 runs (52 atoms, 54 k-points): from 40 s (1 step) to 2.8 min (8 steps) on 16 vCPUs, summing to 11 min.", "r²SCAN+rVV10 single point with band energies, 3 runs (52 atoms, 16 k-points, bands at 46 k-points): 30 to 56 s each on 16 vCPUs (Intel Xeon), summing to 2.0 min.", "Together these used 3.6 vCPU-hours."]}}